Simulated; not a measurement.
{"formula": "Sn2OF2", "space_group": "C2/m", "property": "spin–orbit splittings at the band edges", "method": {"name": "r²SCAN with spin–orbit coupling", "program": "dft", "known_error": "In our tests on 11 semiconductors with no atom heavier than tellurium, r²SCAN's split-off energies were typically 5% under the measured ones (in Carrier and Wei, arXiv:cond-mat/0403409), while its gaps are usually too narrow, and its spin splittings have had only one test against measurement (Sakano et al., arXiv:1205.3005)."}, "notes": ["The bands, and so the gap, were made self-consistent with spin–orbit coupling, with no atom moved.", "The crystal has an inversion, which with time reversal keeps every level twofold, so no band's spins are split.", "Coordinates of k are in the reciprocal axes of the conventional cell.", "The remaining notes are on the crystal's structure and ground state.", "A crystal with this formula and space group has been made, but this one began from another, predicted structure, and needn't have the same arrangement of atoms.", "The gap in r²SCAN+rVV10 is typically 20 to 30% too narrow, by our tests."], "caution": "The crystal's structure or ground state is in some doubt; see the notes after the results.", "values": {"r²SCAN_gap_without_the_coupling_eV": 2.62, "r²SCAN_gap_with_the_coupling_eV": 2.6, "valence_top_at": "Γ", "conduction_bottom_at": "zone-boundary point k = (0.5, 0.5, 0)", "valence_spin_splitting_meV": 0, "valence_spin_splitting_coefficient_α_eV_Å": 0, "conduction_spin_splitting_meV": 0, "conduction_spin_splitting_coefficient_α_eV_Å": 0}, "structure": {"cell": {"a": 11.638, "b": 4.373, "c": 8.321, "beta": 121.82}, "sites": [["Sn", "4i", 0.0711, 0, 0.3683], ["Sn", "4i", 0.3129, 0, 0.8766], ["O", "4i", 0.1208, 0, 0.6482], ["F", "4i", 0.2352, 0, 0.0686], ["F", "4i", 0.3542, 0, 0.5553]], "relaxed_in": "r²SCAN+rVV10", "starting_structure": "a calculated one from the Alexandria database"}, "ground_state": {"method": "r²SCAN+rVV10", "program": "dft", "energy_above_hull_meV_per_atom": 83, "magnetic_order": "none"}, "notes_on_the_results": {"notes": ["Without the coupling, neither edge is a threefold level that lies clear of the other bands, so no split-off energy is given.", "The remaining notes are on the crystal's structure and ground state.", "Another structure of this formula, a measured one (COD 2106752) in space group C2/m too but with its atoms arranged differently, lies 68 meV per atom below the crystal."]}, "run_times": {"this_property": ["r²SCAN single point, 2 runs (10 atoms): 9 s (60 k-points) and 17 s (240 k-points) on 4 vCPUs.", "r²SCAN single point with band energies, 4 runs (10 atoms, 60 k-points): from 7 s (bands at 9 k-points) to 18 s (bands at 105 k-points) on 4 vCPUs, summing to 44 s.", "r²SCAN+SOC single point with band energies (10 atoms, 60 k-points, with a search for the band edges over many further k-points): 11 s on 16 vCPUs (AMD EPYC).", "Together these used 7.6 vCPU-minutes."]}}